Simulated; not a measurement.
{"formula": "K5PaSe5", "space_group": "C2/m", "property": "relaxed structure and formation energy", "method": {"name": "r²SCAN+rVV10", "program": "dft", "known_error": "On compounds of Pa to Cm in our tests, with or without rVV10, it missed over 50 measured formation enthalpies by 0.07 to 0.08 eV per atom and 147 volumes by 2.2% on average. Its competing phases and elements may have used any of our builds. Put on one zero, their energies agreed within 0.13 meV per atom in nine of ten, but about one magnetic run in fifty ended in another state."}, "notes": ["A learned potential took the relaxation's first steps, and DFT finished it. No distortion of lower symmetry was looked for, except any that an order of spins or orbitals brings, so the crystal may be unstable against one.", "The values with spin–orbit coupling rest on a further run, with no atom moved. All the others leave it out. With Pa to Cm we haven't tested the coupling's effect on the formation energy against measurement, and it can differ much between functionals and between programs.", "The hull is built from a list of measured and predicted phases of these elements, in the same method. Most of those were relaxed by a learned potential and then loosely by DFT, which in a few left the potential's cell as it was.", "In our tests the cohesive energies of Th to Cm missed by up to 1 eV per atom.", "A label such as K1 counts that element's sites, in the structure's order.", "The formation energy is relative to bcc K, tetragonal Pa and trigonal Se.", "Our list of phases has no other structure of this formula, so none was compared.", "Few compounds of Pa have been made, so a missing competing phase is likelier than usual.", "Protactinium has no stable isotope, so this crystal is radioactive.", "The gap in r²SCAN+rVV10 is typically 20 to 30% too narrow, by our tests.", "With spin–orbit coupling a gap in r²SCAN+rVV10 is usually too narrow, so it needn't be nearer the real one than the gap without."], "structure": {"cell": {"a": 14.913, "b": 6.094, "c": 8.846, "beta": 109.1}, "sites": [["K", "2a", 0, 0, 0], ["K", "4i", 0.3033, 0, 0.1825], ["K", "4i", 0.3242, 0, 0.6534], ["Pa", "2c", 0, 0, 0.5], ["Se", "2d", 0, 0.5, 0.5], ["Se", "4i", 0.1346, 0, 0.3513], ["Se", "4i", 0.1423, 0, 0.796]], "relaxed_in": "r²SCAN+rVV10", "before_relaxation": {"source": "a calculated one from the Alexandria database", "space_group": "C2/m", "cell": {"a": 15.169, "b": 6.142, "c": 8.98, "beta": 108.67}, "sites": [["K", "2a", 0, 0, 0], ["K", "4i", 0.304, 0, 0.1834], ["K", "4i", 0.3215, 0, 0.646], ["Pa", "2c", 0, 0, 0.5], ["Se", "2d", 0, 0.5, 0.5], ["Se", "4i", 0.132, 0, 0.3484], ["Se", "4i", 0.1403, 0, 0.7912]]}}, "values": {"formation_energy_eV_per_atom": -1.48, "energy_above_hull_meV_per_atom": 45, "cohesive_energy_eV_per_atom": 3.75, "band_gap_eV": 1.8, "gap_is_direct": true, "least_direct_gap_eV": 1.8, "density_g_per_cm3": 3.59, "volume_Å3_per_atom": 34.53, "magnetic_order": "none", "formation_energy_with_spin_orbit_eV_per_atom": -1.486, "band_gap_with_spin_orbit_eV": 1.58, "least_direct_gap_with_spin_orbit_eV": 1.58, "dimensions_of_bonding": 3, "is_polar": false, "nearest_neighbours_Å": {"Pa–Se": 2.74, "K–Se": 3.1}, "neighbours": {"K1": "4 Se (2 at 3.10 and 2 at 3.20 Å) [KSe₄ square, angles 76 to 104°]", "K2": "5 Se at 3.14 to 3.48 Å [distorted KSe₅ square pyramid]", "K3": "5 Se at 3.11 to 3.34 Å", "Pa": "6 Se (2 at 2.74, 2 at 2.78 and 2 at 3.05 Å) [PaSe₆ octahedron, uneven bonds]", "Se1": "2 Pa at 3.05 Å and 4 K (2 at 3.32 and 2 at 3.33 Å)", "Se2 and Se3": "1 Pa at 2.74 to 2.78 Å and 5 K at 3.10 to 3.48 Å"}, "lowest_mixture_of_other_formulas": [{"formula": "K3PaSe4", "space_group": "P2/c", "share_of_atoms": 0.727, "formation_energy_eV_per_atom": -1.612, "structure_is_by_analogy": true}, {"formula": "K2Se", "space_group": "Fm-3m", "share_of_atoms": 0.273, "formation_energy_eV_per_atom": -1.292, "structure_is_from": "the Materials Project"}], "energy_above_that_mixture_meV_per_atom": 45}, "notes_on_the_results": {"notes": ["Through its 6 Se, Pa shares corners with 2 Pa (Pa–Se–Pa 180°). That count leaves out K.", "The relaxed crystal is itself among the listed phases, one from Alexandria.", "No moments survive from a start with parallel spins.", "The band gap is direct, at the zone-boundary point k = (0.5, 0.5, 0). The valence bands are as high at the zone-boundary point k = (1, 0, −0.5), to within 0.01 eV. Here k is in the reciprocal axes of the conventional cell."]}, "run_times": {"relaxation_and_ground_state": ["The learned potential PET-MAD, first guess at the structure, which DFT may not use (11 atoms): 13 s on 4 vCPUs (AMD EPYC).", "r²SCAN+rVV10 single point, 2 runs (11 atoms): 11 s (16 k-points) and 27 s (30 k-points, spin-polarised) on 4 vCPUs (Intel Xeon).", "r²SCAN+rVV10 single point (11 atoms, 120 k-points): 15 s on 16 vCPUs (Intel Xeon).", "r²SCAN+rVV10 relaxation (11 atoms, 30 k-points, 6 steps): 13 s on 16 vCPUs (Intel Xeon).", "r²SCAN+rVV10 single point with band energies, 2 runs (11 atoms, 30 k-points): 13 s (bands at 44 k-points) and 14 s (bands at 74 k-points) on 16 vCPUs (Intel Xeon).", "r²SCAN+rVV10 single point with band energies (11 atoms, 30 k-points, bands at 15 k-points): 41 s on 4 vCPUs (Intel Xeon).", "r²SCAN+rVV10+SOC single point with band energies, 2 runs (11 atoms, 16 k-points): 14 s (bands at 11 k-points) and 18 s (with a search for the band edges over many further k-points) on 16 vCPUs (Intel Xeon).", "Together these used 29 vCPU-minutes."]}}